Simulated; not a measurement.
{"formula": "Ba2Au4GaSn3", "space_group": "P-4m2", "property": "relaxed structure and formation energy", "method": {"name": "r²SCAN", "program": "dft", "known_error": "On alloys and other crystals with few anions or none in our tests, it missed measured formation enthalpies by 0.05 eV per atom and volumes by 1.5% on average. Its competing phases and elements may have used any of our builds. Put on one zero, their energies agreed within 0.13 meV per atom in nine of ten, but about one magnetic run in fifty ended in another state."}, "notes": ["A learned potential took the relaxation's first steps, and DFT finished it. No distortion of lower symmetry was looked for, except any that an order of spins or orbitals brings, so the crystal may be unstable against one.", "The values with spin–orbit coupling rest on a further run, with no atom moved. All the others leave it out.", "The hull is built from a list of measured and predicted phases of these elements, in the same method. Most of those were relaxed by a learned potential and then loosely by DFT, which in a few left the potential's cell as it was.", "In our tests the cohesive energies of 22 transition metals missed by 0.4 eV per atom on average, and a compound carries its elements' errors in proportion.", "The states at the Fermi level are averaged over about 0.1 eV.", "A label such as Au1 counts that element's sites, in the structure's order.", "The formation energy is relative to bcc Ba, fcc Au, α-Ga and grey Sn.", "Our list of phases has no other structure of this formula, so none was compared.", "r²SCAN puts grey tin, the reference for Sn, about 0.1 eV per atom too far below white tin, the metal (against the real difference in Mehl et al., arXiv:2010.07168). So a metal's formation energy can be about 0.1 eV too high for each Sn atom, as our fit to measured intermetallics also finds, with a wide scatter. That changes its energy above the hull only where elemental Sn is a competing phase."], "structure": {"cell": {"a": 4.806, "c": 11.062}, "sites": [["Ba", "2g", 0, 0.5, 0.2486], ["Au", "1a", 0, 0, 0], ["Au", "1b", 0.5, 0.5, 0], ["Au", "2g", 0, 0.5, 0.6214], ["Ga", "1c", 0.5, 0.5, 0.5], ["Sn", "1d", 0, 0, 0.5], ["Sn", "2g", 0, 0.5, 0.8717]], "relaxed_in": "r²SCAN", "before_relaxation": {"source": "a calculated one from the Alexandria database", "space_group": "P-4m2", "cell": {"a": 4.876, "c": 11.079}, "sites": [["Ba", "2g", 0, 0.5, 0.2467], ["Au", "1a", 0, 0, 0], ["Au", "1b", 0.5, 0.5, 0], ["Au", "2g", 0, 0.5, 0.6217], ["Ga", "1c", 0.5, 0.5, 0.5], ["Sn", "1d", 0, 0, 0.5], ["Sn", "2g", 0, 0.5, 0.8726]]}}, "values": {"formation_energy_eV_per_atom": -0.633, "energy_above_hull_meV_per_atom": 4, "cohesive_energy_eV_per_atom": 3.67, "band_gap_eV": 0.0, "states_at_fermi_level_per_eV_per_atom": 0.44, "unenhanced_sommerfeld_coefficient_mJ_per_K2_per_mol_of_atoms": 1.04, "density_g_per_cm3": 9.67, "volume_Å3_per_atom": 25.55, "magnetic_order": "none", "formation_energy_with_spin_orbit_eV_per_atom": -0.643, "band_gap_with_spin_orbit_eV": 0.0, "states_at_fermi_level_with_spin_orbit_per_eV_per_atom": 0.44, "dimensions_of_bonding": 3, "is_polar": false, "nearest_neighbours_Å": {"Au–Ga": 2.75, "Au–Sn": 2.75, "Ba–Sn": 3.65}, "neighbours": {"Ba": "6 Sn (4 at 3.65 and 2 at 3.68 Å), 8 Au (4 at 3.65 and 4 at 3.69 Å) and 2 Ga at 3.68 Å [1 more Sn at 4.17 Å]", "Au1 and Au2": "4 Sn at 2.79 Å, 4 Au at 3.40 Å and 4 Ba at 3.65 Å", "Au3": "2 Ga at 2.75 Å, 3 Sn (2 at 2.75 and 1 at 2.77 Å) and 4 Ba at 3.69 Å", "Ga": "4 Au at 2.75 Å, 4 Sn at 3.40 Å and 4 Ba at 3.68 Å", "Sn1": "4 Au at 2.75 Å, 4 Ga at 3.40 Å and 4 Ba at 3.68 Å", "Sn2": "5 Au (1 at 2.77 and 4 at 2.79 Å) and 4 Ba at 3.65 Å [1 more Ba at 4.17 Å]"}, "lowest_mixture_of_other_formulas": [{"formula": "BaAu2Sn2", "space_group": "P4/nmm", "share_of_atoms": 0.75, "formation_energy_eV_per_atom": -0.641}, {"formula": "BaAu2Ga2", "space_group": "P4/nmm", "share_of_atoms": 0.25, "formation_energy_eV_per_atom": -0.625, "structure_is_by_analogy": true}], "energy_above_that_mixture_meV_per_atom": 4}, "notes_on_the_results": {"notes": ["The relaxed crystal is itself among the listed phases, one from Alexandria.", "No lower state came from starting with parallel spins."]}, "run_times": {"relaxation_and_ground_state": ["The learned potential PET-MAD, first guess at the structure, which DFT may not use (10 atoms): 12 s on 4 vCPUs (AMD EPYC).", "r²SCAN single point, 5 runs (10 atoms): from 11 s (128 k-points, light settings) to 27 s (384 k-points) on 4 vCPUs (AMD EPYC), summing to 88 s.", "r²SCAN relaxation (10 atoms, 144 k-points, 4 steps): 25 s on 4 vCPUs (AMD EPYC).", "r²SCAN single point with band energies (10 atoms, 192 k-points, bands at 101 k-points): 16 s on 16 vCPUs (AMD EPYC).", "r²SCAN single point with density of states (10 atoms, 72 k-points, 576-point k-mesh for the density of states): 26 s on 4 vCPUs (AMD EPYC).", "r²SCAN+SOC single point with density of states (10 atoms, 72 k-points, 576-point k-mesh for the density of states): 40 s on 16 vCPUs (AMD EPYC).", "Together these used 25 vCPU-minutes."]}}